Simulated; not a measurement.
{"formula": "ZnIn2Te2Se2", "space_group": "P1", "property": "second-order optical susceptibility", "method": {"name": "r²SCAN perturbation theory to third order, for the electrons at low frequency with the ions held, on the structure from r²SCAN+rVV10", "program": "The DFT code, with our own scripts for the figures over directions", "known_error": "In our tests on CdTe, ZnGeP₂, GaAs and ZnO, whose gaps in r²SCAN are under 1.5 eV, the largest entries were 1.2, 1.2, 1.35 and 3.2 times those measured with infrared light (ZnO's by Zu et al., arXiv:2304.14532), and a smaller entry was far rougher."}, "notes": ["The response has local fields but no excitons, and keeps r²SCAN's own gap, which is about 1.3 eV on its k-mesh, though a mesh can miss the band edges.", "d is half of χ⁽²⁾, in Voigt's notation with x along a, y along b and z normal to both. Symmetry, and Kleinman's at low frequency, gives the entries that aren't listed, and all change sign in the inverted crystal.", "A powder's d is Kurtz and Perry's root mean square over orientations, which ignores phase matching. The largest d is a size, without its sign.", "The values leave out spin–orbit coupling.", "The remaining notes are on the crystal's structure and ground state.", "The gap in r²SCAN+rVV10 is typically 20 to 30% too narrow, by our tests.", "With spin–orbit coupling a gap in r²SCAN+rVV10 is usually too narrow, so it needn't be nearer the real one than the gap without."], "structure": {"cell": {"a": 5.873, "b": 5.975, "c": 7.273, "alpha": 113.28, "beta": 113.78, "gamma": 89.95}, "sites": [["Zn", "1a", 0, 0, 0], ["In", "1a", 0.5018, 0.4708, 0.0062], ["In", "1a", 0.7307, 0.2332, 0.5034], ["Te", "1a", 0.1323, 0.6365, 0.7302], ["Te", "1a", 0.9264, 0.8531, 0.2739], ["Se", "1a", 0.344, 0.367, 0.2568], ["Se", "1a", 0.6118, 0.0805, 0.7504]], "relaxed_in": "r²SCAN+rVV10", "starting_structure": "a calculated one from the Open Quantum Materials Database"}, "values": {"powder_d_pm_per_V": 57.0, "largest_d_with_pump_and_harmonic_polarised_alike_pm_per_V": 90.2, "light_polarised_for_that_d": "at θ = 53° from z and φ = −50° from x", "d_pm_per_V": {"d14": 66.0, "d12": -11.2, "d23": 11.1, "d16": -7.04, "d33": -5.62, "d11": 5.49, "d32": -4.13, "d22": 4.06, "d13": -1.52, "d31": 0.29}, "refractive_indices_for_light_polarised": {"at θ = 46° from z and φ = 108° from x": 2.768, "at θ = 78° from z and φ = 7° from x": 2.779, "at θ = 46° from z and φ = −95° from x": 2.881}, "miller_ratio_pm_per_V": 0.174}, "ground_state": {"method": "r²SCAN+rVV10", "program": "dft", "energy_above_hull_meV_per_atom": 10, "magnetic_order": "none"}, "notes_on_the_results": {"notes": ["Miller's ratio is the powder's d over the cube of the mean linear susceptibility. The run bounds its own numerical error at 0.01 pm/V in an entry of d."]}, "run_times": {"this_property": ["r²SCAN DFPT Raman tensors and χ⁽²⁾ with their ground state (7 atoms, 4×4×4 k-mesh, 990-point k-mesh for the density and further k-points of its own for the field's response): 31 min on 16 vCPUs (AMD EPYC)."]}}